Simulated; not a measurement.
{"formula": "Y3Rh4Zn", "space_group": "P4/mmm", "property": "optical response and colour of a metal", "method": {"name": "r²SCAN", "program": "dft", "known_error": "In our tests on 21 metals, its reflectance near 633 nm missed the measured one by 4 percentage points in the median, but by 19 to 28 in copper, TiN and AuAl₂, and in an earlier test by 38 in VN."}, "notes": ["The spectrum is that of independent particles, without local fields or spin–orbit coupling. The free electrons' damping isn't calculated, but taken as 0.1 eV. The transitions between bands are smeared by 0.1 eV, and their lifetimes, which would smooth peaks and dips, are left out.", "A reflectance is a flat surface's at normal incidence, and the colour is that of its mirror reflection in daylight. They and ε are means over polarisations. The film is free-standing and has that mean ε, and the sunlight is AM1.5G. The sphere is far smaller than the wavelength, and a value for a range is a mean over photon energy. The dip is the lowest clear local minimum from 390 to 750 nm, and its place is only rough.", "The lowest plasmon is taken as the first energy at which ε₁ rises through zero with an ε₂ under 2, or under 5 if that zero is sharp. The strongest peak of energy loss can lie far higher. Over 8 eV ε₁ often grazes zero, so the plasmon can be many eV wide, and another zero could have counted. Its energy hasn't been tested against measurement."], "structure": {"cell": {"a": 3.339, "c": 13.055}, "sites": [["Y", "1a", 0, 0, 0], ["Y", "2g", 0, 0, 0.2673], ["Rh", "2h", 0.5, 0.5, 0.1322], ["Rh", "2h", 0.5, 0.5, 0.3964], ["Zn", "1b", 0, 0, 0.5]], "relaxed_in": "r²SCAN", "starting_structure": "a calculated one from the Alexandria database"}, "values": {"unscreened_plasma_energy_of_free_electrons_eV": 4.53, "least_unscreened_plasma_energy_over_polarisations_eV": 4.46, "polarisation_of_plasmon_and_onset": "none, as they are those of the mean ε", "lowest_plasmon_eV": 11.12, "interband_onset_eV": null, "reflectance_percent": {"450 nm": 36, "550 nm": 46, "633 nm": 54, "650 nm": 55}, "permittivity_at_633_nm": {"ε1": -4.2, "ε2": 13}, "dip_in_reflectance": {"wavelength_nm": 410, "reflectance_percent": 35}, "interband_ε2": {"0.5 eV": 68, "0.75 eV": 45, "1 eV": 35, "1.25 eV": 24, "1.5 eV": 19, "2 eV": 12, "3 eV": 8.9, "5 eV": 10}, "plasmonic_quality_−ε1/ε2_at_633_nm": 0.34, "colour_CIELAB": {"L*": 74, "a*": 4, "b*": 11, "C*": 12}, "sunlight_absorbed_by_an_opaque_piece_percent": 42, "daylight_through_a_10_nm_film_percent": 39, "width_of_hyperbolic_range_eV": 0.0, "absorption_of_a_small_sphere_in_water_um2_per_um3": {"400 to 700 nm": 22, "700 to 1350 nm": 6.0}, "mean_interband_ε2_from_800_to_2500_nm": 36}, "ground_state": {"method": "r²SCAN", "program": "dft", "energy_above_hull_meV_per_atom": 55, "magnetic_order": "none"}, "notes_on_the_results": {"notes": ["The free electrons' plasma energy is 4.53 eV (4.5 across c and 4.7 along c). The mean ε₁ first rises through zero at 2.42 eV, but with an ε₂ of 9.6 that is too damped to count as a plasmon. The lowest zero that is sharp, or has little loss, is the plasmon at 11.12 eV.", "Up to 8 eV, the mean ε₂ of the transitions between bands has a local peak of 12 at 4.7 eV. It is already over 1 at 0.3 eV, the lowest energy that is looked at, so no onset is given. A clear window, in which it stays under 1 just above the plasmon, is looked for only where the plasmon lies under 5 eV.", "The absorption of a small sphere of it in water has no strong, clear peak between 0.5 and 5 eV, but rises to 48 μm² per μm³ by 5 eV. The sphere's plasmon needs ε₁ near −3.5 and a small ε₂.", "From 4.74 eV to 5.15 eV, ε₁ is negative for one polarisation and positive for another, and that is the widest of several such stretches. But to count as hyperbolic it has to be larger in size than ε₂ in both, and no such range is 0.05 eV wide. Within that stretch it comes nearest at 4.83 eV, where ε is −1.0 + 12i across c and 0.85 + 10i along c."]}, "run_times": {"this_property": ["r²SCAN single point with independent-particle optics (8 atoms, 392 k-points, 136 bands, k·p interpolation between the k-points): 3.0 min on 4 vCPUs (Intel Xeon)."]}}